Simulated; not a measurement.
{"material": "amorphous Ti₅₆Zr₄₄ oxide", "family": "amorphous high-κ oxides", "design": {"base": "Zr", "second": "Ti", "second_percent": 56, "third": null, "third_percent": 0, "fourth": null, "fourth_percent": 0, "nitrogen": 0}, "nominal_atomic_percent": {"O": 66.67, "Ti": 18.67, "Zr": 14.67}, "method": "One cell of this glass, which learned potentials quenched from the melt and DFT then relaxed. One cell's values scatter about the glass's. Springs kept the hot anions from pairing. So fast a quench leaves more disorder than a real glass has, and the composition may really crystallise or unmix. VASP then calculated the cells in r²SCAN+rVV10 at one k-point, without spin. A cell counts as relaxed if no force is over 0.15 eV/Å. A learned potential proposes how the ions follow a strain or a field, and directions in which it slides are pinned. That can leave one cell's modulus a fifth too high. The moduli are Voigt's averages, an upper bound. Neighbours are counted within 1.32 times the cation's usual distance to its three nearest anions, and their means are over the cations. The mean bond length averages each kind of bond's median. The formation energy is from the elements' crystals and molecules, whose runs had their own cutoff and k-meshes, with no correction. The electrons' responses are plain r²SCAN's. The spectrum is of independent electrons on a finer mesh, with the empty bands raised by HSE06's shift. Tauc's line is fitted where α is 30,000 to 200,000 per cm, and no gap is given where it ends well below the cells' lowest transitions. The index is at 633 nm, from ε∞ in a finite field, with that spectrum's dispersion.", "check_against_measurements": {"summary": "Against measurements on dense films and bulk glasses of oxides and oxynitrides, this method's mean error, and its root-mean-square error in a change, were: density 1% low and 5% (45 cases); Young's modulus 18% low and 21% (29 cases); index 1% high and 3% (34 cases); dielectric constant κ 3% low and 37% (76 cases); Tauc gap 13% low and 23% (31 cases, and 1 with no value). Over amorphous materials of all sorts, they were 1% high and 2% for 50 bond lengths, and 1% high and 13% for 53 coordination numbers. No formation energy or thermal conductivity was compared.", "properties": {"density": {"bar": "met", "least_change_taken_as_resolved": "12%"}, "Young's modulus": {"bar": "missed, with an error in a change of 21% (23% among films), against a bar of 11% and 64% for predicting no change", "least_change_taken_as_resolved": "26%"}, "refractive index": {"bar": "missed, with an error in a change of 4.1% among films, against a bar of 3.5% and 19% for predicting no change", "least_change_taken_as_resolved": "7%"}, "dielectric constant κ": {"bar": "missed, with an error in a change of 37% (45% among films), against a bar of 15% and 90% for predicting no change", "least_change_taken_as_resolved": "57%"}, "Tauc gap": {"bar": "missed, with an error in a change of 23%, against a bar of 9% and 39% for predicting no change", "least_change_taken_as_resolved": "26%"}, "mean bond length": {"bar": "missed, with an error in a change of 2.7% among films, against a bar of 2% and 22% for predicting no change", "least_change_taken_as_resolved": "4%"}, "mean coordination number": {"bar": "missed, with an error in a change of 13% (15% among films), against a bar of 10% and 69% for predicting no change", "least_change_taken_as_resolved": "17%"}}}, "known_limit": "In the comparison with measurements, five of nine films with much La or Zr had a calculated κ of 1.6 to 1.8 times the measured one, though two of LaLuO₃ had a third too little. So a rise in κ that comes from adding either may not be real.", "atoms_in_the_cell": {"O": 68, "Ti": 19, "Zr": 15}, "density_g_per_cm3": 4.858, "youngs_modulus_gpa": 153.223, "mean_coordination": 6.353, "mean_bond_length_angstrom": 2.046, "formation_energy_ev_per_atom": -3.47, "static_dielectric_constant": 31.42, "refractive_index": 2.377, "tauc_gap_ev": 3.999, "bulk_modulus_gpa": 161.399, "shear_modulus_gpa": 57.097, "electronic_dielectric_constant": 5.361, "hse06_gap_between_levels_at_gamma_ev": 3.91, "failures": [], "structure_from_the_learned_potential": {"cubic_cell_side_angstrom": 10.479, "positions_angstrom": {"O": [[5.876, 4.21, 5.307], [2.454, 1.732, 3.842], [5.622, 2.909, 7.599], [6.365, 0.585, 4.761], [5.117, 2.574, 10.093], [8.703, 6.555, 9.176], [8.449, 3.584, 0.971], [1.238, 0.117, 9.955], [4.411, 2.08, 5.457], [9.349, 4.721, 6.171], [4.726, 5.992, 3.922], [6.855, 9.617, 6.965], [8.952, 9.26, 8.558], [1.645, 2.09, 6.774], [2.613, 2.698, 9.175], [3.793, 0.03, 0.588], [3.742, 10.005, 3.227], [0.175, 2.769, 4.951], [4.23, 6.285, 6.133], [2.909, 7.569, 2.59], [3.466, 7.996, 7.747], [9.407, 0.394, 0.597], [1.03, 8.073, 9.229], [5.137, 6.772, 1.566], [3.843, 7.972, 10.344], [8.095, 3.825, 8.864], [8.504, 5.989, 1.67], [8.97, 10.245, 5.78], [10.397, 5.406, 0.149], [4.575, 0.235, 8.599], [0.734, 10.393, 4.541], [4.864, 1.957, 2.218], [6.265, 7.476, 9.121], [2.232, 5.739, 9.344], [4.637, 5.302, 8.733], [3.201, 4.175, 7.006], [9.604, 7.19, 6.908], [6.906, 5.978, 6.832], [7.107, 0.97, 8.791], [1.677, 5.173, 1.951], [3.666, 3.997, 3.332], [1.499, 10.309, 1.978], [0.185, 2.516, 10.264], [0.481, 4.187, 8.415], [6.062, 9.53, 0.422], [4.168, 10.106, 6.146], [10.034, 4.626, 3.152], [7.951, 2.668, 3.814], [9.772, 1.365, 8.255], [7.759, 1.96, 6.454], [6.299, 4.059, 2.573], [7.105, 1.258, 0.829], [8.506, 10.204, 3.266], [2.383, 8.578, 5.121], [6.409, 9.099, 2.814], [10.459, 7.154, 3.955], [3.836, 4.681, 0.77], [2.087, 2.488, 1.426], [1.443, 6.111, 6.901], [6.383, 5.048, 0.125], [7.871, 7.754, 5.293], [5.579, 8.165, 5.008], [1.973, 4.704, 4.844], [8.413, 8.572, 0.78], [7.786, 5.622, 4.179], [0.37, 7.903, 1.539], [10.317, 1.948, 2.633], [1.942, 10.426, 7.635]], "Ti": [[5.615, 0.644, 10.128], [6.276, 6.342, 5.058], [5.27, 3.638, 1.103], [0.577, 1.236, 1.171], [1.187, 1.485, 8.508], [8.494, 0.253, 7.447], [3.233, 0.971, 2.294], [7.645, 9.951, 1.539], [8.231, 4.24, 2.803], [3.666, 5.858, 2.412], [3.937, 8.279, 5.916], [9.296, 6.47, 5.218], [3.095, 6.109, 7.705], [10.39, 6.151, 1.939], [3.913, 4.593, 5.14], [5.157, 6.558, 10.091], [7.17, 9.436, 4.519], [4.243, 3.516, 8.535], [8.203, 5.232, 10.442]], "Zr": [[1.295, 8.743, 3.36], [2.41, 0.55, 5.574], [4.572, 8.771, 1.757], [0.906, 4.001, 6.456], [7.521, 3.926, 6.925], [5.808, 2.484, 3.987], [10.11, 9.055, 10.313], [0.218, 6.297, 8.566], [9.432, 1.258, 4.44], [1.4, 3.445, 3.302], [8.523, 2.1, 9.999], [2.893, 9.433, 9.245], [1.61, 4.113, 10.434], [5.649, 0.908, 6.848], [7.697, 7.774, 7.664]]}}, "structure_relaxed_by_dft": {"cubic_cell_side_angstrom": 10.478, "positions_angstrom": {"O": [[5.981, 4.277, 5.295], [2.471, 1.664, 3.894], [5.632, 2.934, 7.608], [6.297, 0.617, 4.753], [5.136, 2.586, 10.083], [8.736, 6.611, 9.208], [8.458, 3.58, 0.967], [1.221, 0.107, 9.978], [4.462, 2.339, 5.437], [9.358, 4.726, 6.156], [4.745, 5.959, 3.926], [6.813, 9.647, 6.922], [8.918, 9.298, 8.56], [1.638, 2.081, 6.827], [2.627, 2.692, 9.2], [3.799, 0.038, 0.579], [3.793, 9.962, 3.213], [0.184, 2.712, 4.984], [4.24, 6.268, 6.13], [2.916, 7.539, 2.608], [3.473, 8.017, 7.726], [9.399, 0.383, 0.626], [1.035, 8.06, 9.235], [5.134, 6.743, 1.561], [3.849, 7.966, 10.333], [8.116, 3.842, 8.866], [8.537, 5.978, 1.66], [8.901, 10.252, 5.783], [10.419, 5.396, 0.147], [4.568, 0.241, 8.585], [0.64, 10.321, 4.529], [4.866, 1.951, 2.203], [6.274, 7.485, 9.104], [2.254, 5.726, 9.317], [4.662, 5.322, 8.707], [3.188, 4.168, 7.033], [9.602, 7.203, 6.911], [6.94, 6.006, 6.833], [7.091, 0.991, 8.775], [1.693, 5.141, 1.968], [3.719, 3.957, 3.319], [1.525, 10.293, 2.006], [0.2, 2.505, 10.272], [0.485, 4.176, 8.412], [6.066, 9.526, 0.41], [4.105, 10.192, 6.09], [10.052, 4.583, 3.149], [7.965, 2.699, 3.793], [9.76, 1.376, 8.266], [7.764, 1.983, 6.428], [6.315, 4.069, 2.539], [7.088, 1.252, 0.82], [8.456, 10.228, 3.278], [2.363, 8.596, 5.13], [6.405, 9.084, 2.822], [10.462, 7.113, 3.939], [3.827, 4.672, 0.743], [2.096, 2.46, 1.451], [1.444, 6.111, 6.875], [6.397, 5.064, 0.112], [7.865, 7.775, 5.287], [5.561, 8.174, 5.018], [2.022, 4.637, 4.846], [8.407, 8.554, 0.806], [7.808, 5.665, 4.151], [0.366, 7.888, 1.534], [10.331, 1.907, 2.65], [1.889, 10.4, 7.661]], "Ti": [[5.583, 0.644, 10.139], [6.275, 6.345, 5.055], [5.25, 3.618, 1.106], [0.596, 1.216, 1.177], [1.164, 1.51, 8.545], [8.45, 0.306, 7.452], [3.242, 0.929, 2.325], [7.639, 9.948, 1.544], [8.234, 4.293, 2.787], [3.684, 5.839, 2.434], [3.935, 8.324, 5.911], [9.294, 6.477, 5.227], [3.105, 6.123, 7.669], [10.424, 6.121, 1.946], [3.962, 4.474, 5.163], [5.165, 6.552, 10.07], [7.141, 9.455, 4.557], [4.24, 3.537, 8.541], [8.211, 5.234, 10.41]], "Zr": [[1.28, 8.704, 3.342], [2.236, 0.467, 5.621], [4.598, 8.745, 1.751], [0.912, 3.996, 6.452], [7.514, 3.953, 6.919], [5.841, 2.519, 3.947], [10.075, 9.039, 10.294], [0.233, 6.285, 8.558], [9.374, 1.27, 4.437], [1.412, 3.387, 3.315], [8.521, 2.106, 10.014], [2.876, 9.428, 9.254], [1.632, 4.12, 10.447], [5.616, 0.946, 6.83], [7.7, 7.809, 7.661]]}}, "run_times": ["melt and quench on the learned potential PET-MAD-S 1.6 (with VASP's single points, to correct its pressure), 6 runs (102 atoms): 11,440 to 12,103 s each on 4 vCPUs (AMD EPYC).", "r²SCAN+rVV10 relaxation in VASP, 6 runs (102 atoms): 430 to 1,301 s each on 16 vCPUs (AMD EPYC, Intel Xeon).", "r²SCAN response to a field in VASP, 4 runs (102 atoms): 1,087 to 2,893 s each on 16 vCPUs (AMD EPYC, Intel Xeon).", "r²SCAN+rVV10 force constants in VASP, 4 runs (102 atoms): 555 to 1,235 s each on 16 vCPUs (AMD EPYC, Intel Xeon).", "r²SCAN+rVV10 elastic constants in VASP, 6 runs (102 atoms): 1,015 to 4,184 s each on 16 vCPUs (AMD EPYC, Intel Xeon).", "HSE06 levels in VASP, 4 runs (102 atoms): 229 to 415 s each on 16 vCPUs (AMD EPYC, Intel Xeon).", "r²SCAN optical spectrum in VASP, 4 runs (102 atoms): 701 to 1,091 s each on 16 vCPUs (AMD EPYC, Intel Xeon)."]}